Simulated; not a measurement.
{"formula": "Hg2Ni2OF6", "space_group": "Fd-3m", "property": "phonon spectrum", "method": {"name": "harmonic phonons by finite displacements in r²SCAN+U", "program": "The DFT code for the forces and phonopy 4.13 for the interpolation, with our own scripts for the force constants and sums", "known_error": "In our tests of r²SCAN on magnetic insulators, mostly with a U, the highest optical frequency at Γ, without any longitudinal shift, was typically 1% from the measured one and at worst 35% (17 crystals), and the entropy, which lacks the spins' part, up to 22% too low (4)."}, "notes": ["The force constants are from frozen waves at 4 distinct wavevectors, on a superlattice that is at least 14 Å across.", "Its magnetic state has less symmetry than its space group, as has any distortion that comes with it, which can split modes, and where it makes two kinds of one named point, the softer is listed.", "The LO–TO splitting is from Born charges and ε∞ found by perturbation theory with PBEsol+U, on the crystal as relaxed in PBEsol+U, with a U of 6.2 eV on Ni, so the longitudinal modes and the highest frequency are less sure than the rest.", "The sums over the modes are given whether or not the crystal survives to each temperature, and leave out anharmonicity, thermal expansion and the spins' part.", "An instability between the calculated wavevectors could be missed, as could a weak one to a uniform strain.", "The Debye temperature is that of a Debye spectrum with the same mean frequency, and can lie far from the usual one, which rests on the sound waves.", "The dispersion's lines are in the reciprocal axes of the conventional cell, and run from Γ up to the wave that doubles the primitive cell. A point with * is interpolated, which is least sure for the lowest branches, and can make a real mode imaginary. At ζ = 0 the longitudinal modes have their shift for that direction. The moments make some equivalent directions unlike. Each line is only one of those, and its indices don't say which.", "The values leave out spin–orbit coupling.", "The remaining notes are on the crystal's structure and ground state.", "In our tests on five chlorides and bromides, the gap in r²SCAN with a U was up to 1.5 eV too narrow. We have tested no fluoride, whose gap may be several eV too narrow.", "With spin–orbit coupling a gap in r²SCAN+U is usually too narrow, so it needn't be nearer the real one than the gap without.", "r²SCAN+U can choose the wrong magnetic order, or give one to a crystal that really has none."], "values": {"has_imaginary_modes": false, "highest_frequency_cm-1": 537, "optical_frequencies_at_gamma_cm-1": [59, 59, 59, 78, 78, 78, 79, 79, 101, 101, 101, 148, 148, 148, 156, 156, 156, 159, 174, 175, 188, 188, 189, 199, 199, 199, 215, 216, 225, 225, 228, 228, 228, 232, 233, 233, 235, 283, 300, 328, 328, 333, 342, 347, 351, 374, 374, 374, 389, 389, 390, 412, 412, 412, 456, 456, 456, 486, 486, 486, 511, 511, 511], "frequencies_at_zone_boundary_cm-1": {"L": [45, 45, 54, 54, 61, 80, 80, 80, 87, 87, 98, 102, 102, 122, 137, 138, 142, 142, 143, 154, 158, 158, 177, 178, 181, 193, 194, 204, 205, 210, 211, 211, 230, 238, 239, 261, 262, 263, 270, 272, 272, 298, 300, 301, 319, 319, 321, 345, 390, 392, 393, 401, 403, 403, 411, 430, 430, 430, 430, 470, 470, 480, 486, 523, 524, 537], "X": [51, 51, 54, 54, 71, 71, 79, 79, 87, 87, 90, 90, 124, 124, 136, 136, 153, 153, 157, 157, 158, 158, 161, 161, 179, 179, 187, 187, 210, 210, 233, 233, 238, 238, 248, 248, 265, 265, 272, 272, 281, 281, 293, 293, 314, 314, 332, 332, 392, 392, 394, 394, 414, 414, 416, 416, 424, 424, 445, 445, 476, 476, 509, 509, 534, 534]}, "dispersion_cm-1": {"(ζ, 0, 0)": {"ζ = 0": [0, 0, 0, 59, 59, 59, 77, 77, 79, 79, 83, 101, 101, 108, 148, 148, 149, 156, 156, 156, 159, 174, 175, 188, 188, 189, 199, 199, 215, 216, 217, 225, 225, 227, 228, 228, 233, 233, 233, 235, 283, 301, 328, 328, 342, 347, 351, 370, 374, 374, 374, 389, 389, 390, 412, 412, 416, 455, 455, 486, 486, 486, 501, 511, 511, 511], "ζ = 1/2*": [30, 30, 61, 61, 64, 64, 76, 80, 80, 81, 100, 102, 102, 124, 124, 126, 147, 156, 157, 160, 160, 163, 174, 178, 178, 185, 192, 202, 207, 207, 222, 231, 231, 237, 237, 243, 243, 250, 257, 261, 268, 303, 309, 309, 325, 328, 329, 368, 381, 381, 396, 399, 399, 406, 406, 409, 414, 444, 444, 475, 479, 479, 504, 512, 525, 525], "ζ = 1": [51, 51, 54, 54, 71, 71, 79, 79, 87, 87, 90, 90, 124, 124, 136, 136, 153, 153, 157, 157, 158, 158, 161, 161, 179, 179, 187, 187, 210, 210, 233, 233, 238, 238, 248, 248, 265, 265, 272, 272, 281, 281, 293, 293, 314, 314, 332, 332, 392, 392, 394, 394, 414, 414, 416, 416, 424, 424, 445, 445, 476, 476, 509, 509, 534, 534]}, "(ζ, ζ, 0)": {"ζ = 0": [0, 0, 0, 59, 59, 59, 78, 78, 79, 79, 82, 101, 101, 108, 148, 148, 149, 156, 156, 156, 159, 174, 175, 188, 188, 189, 199, 199, 215, 216, 218, 225, 225, 227, 228, 228, 232, 233, 233, 235, 283, 301, 328, 330, 342, 347, 351, 368, 374, 374, 374, 389, 389, 390, 412, 412, 416, 455, 456, 486, 486, 486, 500, 511, 511, 511], "ζ = 1/2*": [43, 44, 58, 62, 65, 69, 77, 80, 81, 85, 102, 107, 113, 120, 126, 128, 141, 145, 152, 155, 158, 163, 173, 175, 183, 190, 196, 198, 205, 208, 214, 227, 235, 236, 240, 253, 255, 256, 265, 269, 274, 299, 302, 310, 317, 320, 323, 344, 389, 389, 395, 401, 403, 406, 407, 413, 428, 439, 452, 452, 467, 481, 497, 522, 524, 534], "ζ = 1": [51, 51, 54, 54, 71, 71, 79, 79, 87, 87, 90, 90, 124, 124, 136, 136, 154, 154, 157, 157, 159, 159, 160, 160, 177, 177, 186, 186, 210, 210, 232, 232, 240, 240, 248, 248, 267, 267, 269, 269, 283, 283, 295, 295, 314, 314, 329, 329, 393, 393, 394, 394, 413, 413, 417, 417, 424, 424, 445, 445, 477, 477, 509, 509, 534, 534]}, "(ζ, ζ, ζ)": {"ζ = 0": [0, 0, 0, 59, 59, 59, 77, 78, 79, 79, 82, 101, 101, 108, 148, 148, 149, 156, 156, 156, 159, 174, 175, 188, 188, 189, 199, 199, 215, 216, 218, 225, 225, 227, 228, 228, 232, 233, 233, 235, 283, 301, 328, 331, 342, 347, 351, 367, 374, 374, 374, 389, 389, 390, 412, 412, 416, 455, 456, 486, 486, 486, 500, 511, 511, 511], "ζ = 1/4*": [28, 28, 56, 60, 61, 61, 78, 78, 82, 82, 93, 103, 103, 123, 130, 135, 135, 151, 155, 155, 164, 165, 181, 186, 187, 188, 196, 197, 208, 209, 212, 227, 230, 234, 235, 243, 244, 247, 251, 252, 273, 302, 319, 322, 329, 330, 333, 356, 383, 384, 390, 391, 404, 404, 408, 408, 412, 450, 450, 476, 476, 486, 487, 518, 519, 527], "ζ = 1/2": [45, 45, 54, 54, 61, 80, 80, 80, 87, 87, 98, 102, 102, 122, 137, 138, 142, 142, 143, 154, 158, 158, 177, 178, 181, 193, 194, 204, 205, 210, 211, 211, 230, 238, 239, 261, 262, 263, 270, 272, 272, 298, 300, 301, 319, 319, 321, 345, 390, 392, 393, 401, 403, 403, 411, 430, 430, 430, 430, 470, 470, 480, 486, 523, 524, 537]}}, "density_of_states": {"bin_width_cm-1": 40, "percent_of_modes": [1, 11, 8, 11, 10, 10, 10, 7, 4, 6, 9, 5, 3, 3]}, "mean_frequency_cm-1": 254, "mean_frequency_by_element_cm-1": {"Hg": 88, "Ni": 248, "O": 361, "F": 293}, "debye_temperature_of_the_mean_frequency_K": 486, "widest_gap_cm-1": 0, "zero_point_energy_meV_per_atom": 47.2, "vibrational_free_energy_meV_per_atom": {"50 K": 47, "100 K": 44, "200 K": 30, "298 K": 7, "600 K": -104, "1000 K": -308}, "vibrational_entropy_J_per_K_mol_atoms": {"50 K": 2.7, "100 K": 8.1, "200 K": 18.5, "298 K": 26.6, "600 K": 42.6, "1000 K": 55.1}, "isochoric_heat_capacity_J_per_K_mol_atoms": {"50 K": 4.9, "100 K": 11.2, "200 K": 18.6, "298 K": 21.5, "600 K": 24.0, "1000 K": 24.6}, "isochoric_specific_heat_at_298_K_J_per_g_K": 0.365, "mean_on_site_force_constant_N_per_m": {"Hg": 123, "Ni": 257, "O": 129, "F": 115}, "rms_displacement_along_one_axis_at_298_K_Å": {"Hg": 0.092, "Ni": 0.075, "O": 0.098, "F": 0.104}, "rms_displacement_along_one_axis_at_0_K_Å": {"Hg": 0.034, "Ni": 0.039, "O": 0.059, "F": 0.062}}, "structure": {"origin_choice": 2, "cell": {"a": 10.363}, "sites": [["Hg", "16c", 0, 0, 0], ["Ni", "16d", 0.5, 0.5, 0.5], ["O", "8a", 0.125, 0.125, 0.125], ["F", "48f", 0.426, 0.125, 0.125]], "relaxed_in": "r²SCAN+U (U = 2.4 eV on Ni)", "starting_structure": "a measured one from the Crystallography Open Database"}, "ground_state": {"method": "r²SCAN+U", "program": "dft", "energy_above_hull_meV_per_atom": 0, "magnetic_order": "antiferromagnetic"}, "notes_on_the_results": {"notes": ["The optical frequencies at Γ are without the shift of the longitudinal modes, which takes none above the highest.", "The zone's boundary is listed only where a wave doubles the cell. The softest mode there has 90% of its kinetic energy on Hg, and moves the atoms mostly across the wavevector. Hg moves furthest.", "The spectrum has no gap wider than 6 cm⁻¹.", "The forces are those of its calculated antiferromagnetic order at 0 K."]}, "run_times": {"this_property": ["r²SCAN+U single point, 50 runs (spin-polarised): from 23 s (22 atoms, 128 k-points) to 3.4 min (44 atoms, 64 k-points) on 16 vCPUs (AMD EPYC), summing to 1.7 h.", "PBEsol+U single point, 2 runs (22 atoms, spin-polarised): 19 s (4×4×4 k-mesh) and 32 s (5×5×5 k-mesh) on 4 vCPUs (AMD EPYC).", "PBEsol+U single point (22 atoms, 6×6×6 k-mesh, spin-polarised): 22 s on 16 vCPUs (AMD EPYC).", "PBEsol+U relaxation (22 atoms, 4×4×4 k-mesh, spin-polarised, 4 steps): 12 s on 16 vCPUs (AMD EPYC).", "PBEsol+U single point with band energies, 2 runs (22 atoms, 5×5×5 k-mesh, spin-polarised): 12 s (bands at 4 k-points) and 23 s (bands at 95 k-points) on 16 vCPUs (AMD EPYC).", "PBEsol+U DFPT permittivity and Born charges with their ground state (22 atoms, 75 k-points, further k-points of its own for the field's response, spin-polarised): 1.8 min on 16 vCPUs (AMD EPYC).", "phonopy, phonon spectrum and thermal properties from given force constants (22 atoms): 18 s on 4 vCPUs (Intel Xeon).", "phonopy, phonon density of states from given force constants (22 atoms): 8 s on 4 vCPUs (Intel Xeon).", "phonopy, phonon dispersion from given force constants (22 atoms): 2 s on 4 vCPUs (Intel Xeon).", "Together these used 28 vCPU-hours."]}}